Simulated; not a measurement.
{"formula": "Ba3Nb2O2(PO4)4", "space_group": "P-1", "property": "point defect", "of": {"defect": "N on O's site", "site": ["O", "2i", 0.0462, 0.1871, 0.2169]}, "method": {"name": "HSE06 supercell at one k-point, with the atoms held where r²SCAN left them after a search in PBEsol, and corrected for its size", "program": "VASP 6.6.1, with our DFT code for the band gap and the permittivities, and pydefect 0.10.1 for the correction", "known_error": "Only two deep acceptors' levels were checked, which were 0.06 and 0.13 eV deeper than measured."}, "notes": ["Only the nearest neighbours are listed, so longer bonds may be left out.", "In such a compound of Nb, HSE06's gap may be too wide as well as too narrow, and the levels' depths err with it.", "The remaining notes are on the crystal's structure and ground state.", "In a wide-gap oxide of Ti, V, Nb, Ta, Mo or W, the gap in r²SCAN is typically 0 to 15% below the measured edge of absorption, by our tests."], "caution": "Some of these results are doubtful; see the notes after them.", "structure": {"cell": {"a": 4.943, "b": 8.986, "c": 9.564, "alpha": 87.42, "beta": 79.97, "gamma": 78.92}, "sites": [["Ba", "1a", 0, 0, 0], ["Ba", "2i", 0.5056, 0.7706, 0.4067], ["Nb", "2i", 0.2339, 0.6162, 0.7714], ["P", "2i", 0.2034, 0.6306, 0.1396], ["P", "2i", 0.3188, 0.1232, 0.2793], ["O", "2i", 0.034, 0.7525, 0.2406], ["O", "2i", 0.0462, 0.1871, 0.2169], ["O", "2i", 0.0652, 0.4902, 0.1396], ["O", "2i", 0.249, 0.0676, 0.4304], ["O", "2i", 0.232, 0.5691, 0.5956], ["O", "2i", 0.2558, 0.6919, 0.9878], ["O", "2i", 0.4677, 0.2608, 0.2865], ["O", "2i", 0.4881, 0.5718, 0.1913], ["O", "2i", 0.4935, 0.0011, 0.1797]], "relaxed_in": "r²SCAN", "starting_structure": "a measured one from the Crystallography Open Database"}, "values": {"host_band_gap_eV": 4.89, "stable_charges": [2, 1, -1], "further_charges_may_be_stable": true, "transition_levels": [{"charges": "+2/+1", "above_valence_band_eV": 1.48, "below_conduction_band_eV": 3.41}, {"charges": "+1/-1", "above_valence_band_eV": 1.94, "below_conduction_band_eV": 2.95}]}, "ground_state": {"method": "r²SCAN", "program": "our DFT code", "energy_above_hull_meV_per_atom": 0, "magnetic_order": "none"}, "notes_on_the_results": {"notes": ["Charges from +3 to −1 were calculated, in a supercell of 81 atoms whose images lie 11.1 Å apart. There, at one mean-value k-point, away from Γ, VASP relaxed 19 defect structures with PBEsol, and then, with r²SCAN, the best at each charge that the defect held. A relaxation stops, often at its first step in the second functional, once it is predicted to gain under 4 meV more in the first or 8 meV in the second, and that gain is counted. One that runs out of steps may have up to 50 meV left. The size correction (after Kumagai and Oba) uses a static permittivity of 8.2 to 12.4 by axis. Of three sites it is on the one that is lowest at a charge of −1, by 0.10 and 0.51 eV in PBEsol. Its other charges were started only there, and on another site its levels may differ. Of the nine sites that O has, only three were calculated.", "VASP then ran HSE06 on four of the defect's structures and on the perfect cell, with the atoms held. Those are the states that were stable in r²SCAN or might become so, and the hybrid hasn't tested any other charge. The valence-band top is the perfect cell's highest level, moved by r²SCAN's step from its k-point to the true top, and the gap of 4.9 eV is HSE06's by our DFT code.", "As the Fermi level rises through the gap, the defect's charge goes from +2 to +1, then −1. (+2/+1) lies 1.48 eV above the valence-band top and 3.41 eV below the conduction-band bottom. (+1/−1) lies 1.94 eV above the valence-band top and 2.95 eV below the conduction-band bottom. It takes more than one electron at once, but there the charge 0 lies 0.01 eV higher, so near that a negative U isn't shown.", "Counting from the valence-band top, the study from r²SCAN's energies, in the same gap, has (+2/+1) at 1.49 eV; (+1/0) at 1.67 eV; (0/−1) at 2.03 eV.", "At a charge of −1, it has 1 P at 1.59 Å and 1 Nb at 1.90 Å, where O had 1 P at 1.57 Å and 1 Nb at 2.02 Å. At a charge of +1, it has 1 O at 1.47 Å, 1 P at 1.66 Å and 1 Nb at 2.03 Å, where O had 1 P at 1.57 Å and 1 Nb at 2.02 Å, and lies 0.6 Å off the site, and one O atom has moved 1.2 Å towards the defect's site. At a charge of +2, with one unpaired electron and 89% of the atoms' spin on one N and one O, it has 1 O at 1.34 Å, 1 P at 1.72 Å and 1 Nb at 2.15 Å, where O had 1 P at 1.57 Å and 1 Nb at 2.02 Å, and lies 0.6 Å off the site, and one O atom has moved 1.2 Å towards the defect's site.", "At a charge of +2, HSE06 leaves a force of 0.7 eV/Å, net of any in the perfect cell, on an atom, so that state might gain up to some tenths of an eV by relaxing."]}, "run_times": {"this_property": ["Our DFT code, r²SCAN single point (27 atoms, 24 k-points): 17 s on 4 vCPUs (AMD EPYC).", "Our DFT code, HSE06 single point with band energies (27 atoms, 16 k-points, bands at 1 k-point): 2.6 min on 16 vCPUs (AMD EPYC).", "Our DFT code, r²SCAN single point with band energies (27 atoms, 54 k-points, bands at 4 k-points): 11 s on 16 vCPUs (AMD EPYC).", "Our DFT code, r²SCAN DFPT Γ-point phonons, permittivity and Born charges with their ground state (27 atoms, 24 k-points, further k-points of its own for the field's response): 68 s on 16 vCPUs (AMD EPYC).", "pydefect, finite-size charge corrections, 23 runs: 2 to 4 s each on 4 vCPUs (AMD EPYC), summing to 58 s.", "Its runs, timed or not, include those on the perfect crystal, and the semilocal search for the defect's structures."]}}